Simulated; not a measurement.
{"property": "capture of carriers at a defect's level", "host": "orthorhombic Si₂N₂O", "formula": "Si2N2O", "space_group": "Cmc2_1", "defect": "Zn on a site of Si", "symbol": "Zn_Si", "level": "(0/-1)", "series": ["Capture at the levels of Zn_Si in orthorhombic Si₂N₂O", "Capture at the (0/-1) level of Zn_Si in orthorhombic Si₂N₂O, alone and with a neighbouring defect", "Capture at the (0/-1) level of defects on a site of Si in orthorhombic Si₂N₂O", "Capture at the (0/-1) level of Zn on a cation's site, in several hosts"], "method": "Every value is calculated by DFT, and not measured, in our plane-wave PAW DFT code. Each is under its method's name: the screened hybrid HSE06; DD-r²SCAN, which is r²SCAN with a share of 1/ε∞ = 0.311 of unscreened exact exchange; the middle-range hybrid HISS; or plain r²SCAN, whose gap is too narrow. The cell has 160 sites, on r²SCAN's lattice, with one mean-value k-point and smooth cutoffs centred on 510 eV (HSE06 and HISS) and 540 eV (DD-r²SCAN and r²SCAN). Each charge's start came from a search of many sites, shapes and spins in r²SCAN and HSE06. HSE06 relaxed those starts. To find two states that a downhill path joins, one charge's structure is then given the other charge and relaxed. Each method relaxed both states at those spins, and followed each along the line through the minima, with closed shells kept unpolarised. Lower electronic states were searched for at both minima's structures, and not at the other points. The points take a looser SCF tolerance than the default, which moved a test's energy by under 0.2 meV. Where the carrier leaves its orbital on the defect, the difference of the two curves is extended as a straight line. Levels have Kumagai and Oba's correction (Phys. Rev. B 89, 195205), and count from that method's own band edges. The ions beyond the cell are added, as a second vibration that a point charge displaces, to the relaxation energies, Huang–Rhys factors, light, barriers and cross-sections. Cross-sections follow Alkauskas, Yan and Van de Walle (Phys. Rev. B 90, 075202), on each method's anharmonic curves. All take HSE06's electron–phonon coupling with the bands within 26 meV of the edge, uncorrected for the cell's charge, and a point charge's Sommerfeld factor at HSE06's harmonic mean mass. That analysis is by our own code. There is no spin–orbit coupling, dispersion term, vibrational entropy or narrowing of the gap by vibrations.", "lab_check": {"result": "This kind missed most of the marks that were set before it was compared with measurements. Only its levels passed. The figures are HSE06's, mostly for Si, Ge and GaN, and no gate oxide or silicon nitride was checked.", "levels": "Passed in HSE06 and DD-r²SCAN, and missed in the other two. 55 of 57 were found, and missed by 0.13 eV on average (10% of the gap), and by up to 0.67. DD-r²SCAN's missed by 0.13, HISS's by 0.18 and r²SCAN's by 0.28. Differences within a host missed by 0.14 eV, which is 90% of their mean size, though those over 0.2 eV had the right sign in 93% of pairs. The only three in oxides (Ga₂O₃ and ZnO) were all about 0.4 eV too shallow (34 to 71% of their depth). HSE06's gaps of GaN and AlN are 8% too narrow, and the other hybrids' 5 to 16% too wide. Oxides' gaps may be further off.", "relaxation_energies": "Missed. 20 were too large by 0.17 eV on average (53% of the measured mean), as an offset and not a factor, and the other hybrids' were larger still. In GaN about 0.07 eV of that comes from how the measured ones are defined. Changes within a host were good to 28%, and those over 0.1 eV had the right sign in 96% of pairs. Ten phonon energies were 37% too low, largely as they leave out the ions beyond the cell.", "light": "Missed. All 16 energies were too low, by 0.45 eV on average (17%; DD-r²SCAN's missed by 12% and HISS's by 11%) and by up to 1.3 in ZnO, though changes over 0.2 eV within a host all had the right sign. Ten widths in GaN were within 11% on average, but their order was unreliable.", "cross_sections": "Missed badly. 30 of 44 got a value. The 16 that release under three times their relaxation energy were off by a median factor of 10, and by up to 10⁵. The other 14 were off by a median factor of about 6,000, and by up to 10¹⁰ or more, nearly all too low, as were all 7 at attractive centres.", "barriers": "Missed. The cross-sections' own had a value for only 11, which missed by 0.02 eV on average, or as much as their size. Of the 16 classical barriers on the curves, 8 were under 0.1 eV, and the rest were 0.12 to 2.3 eV. So a high barrier or a small cross-section here doesn't show that the real capture is slow."}, "known_error": "A random sample, of 69 levels of 25 defects, was repeated in HSE06 in a cell about twice as large, at one k-point. In gaps over 2 eV the levels moved by 0.3% of the gap on average, the relaxation energies by 1.5% of their mean and the barriers by 5% of theirs. In narrower gaps those were 1.3%, 7% and 27%, the last mostly in a few cases. Cross-sections typically moved under twofold, but at worst by over 10⁵ (in Ge). By the later, fuller set of those repeats, about one in nine distances between the minima, and one in seven Huang–Rhys factors, moved by 10% or more. Searching 26 crossings in all coordinates changed their barriers by about 20% of their mean, and lowered 5 by over 0.1 eV. In a small cell, VASP's HSE06 repeated 172 sums of the two relaxation energies to 0.3% of their mean in the wider gaps, and to 0.5% in the narrower. In one more it ended in another electronic state, and was 55% higher. A barrier that rests on an extended curve is rough. Searching 47 defects again, with three times the random moves, found a state that was over 0.1 eV lower at 5 of their 154 stable charges (3%), all in oxides.", "definitions": "Q is the mass-weighted distance along the straight line from the higher charge's minimum (x = 0) to the lower's (x = 1). A charge's relaxation energy is its energy at the other's structure above its own minimum. Its phonon energy is from the cell's curvature along Q about that minimum, and its Huang–Rhys factor counts the phonons in its relaxation. A barrier on the curves is the least classical energy at which the two states meet, with the carrier at its band's edge. Tunnelling or a crossing off the line can make a real activation energy far lower, and a repulsive centre's field adds to it. Marcus's is (released − λ)²/4λ, for the mean relaxation energy λ, where the two are within twofold. A capture is inverted if it releases more than the final charge's relaxation energy. Light's energies are vertical ones, between the level and that band's edge. They're given where they lie in the gap and both charges keep the carrier on the defect, and don't show that it glows. A width is at half height, for a Gaussian. It takes one vibration along the line for all those in the cell, and so is narrower than they would give wherever soft and stiff ones both take part. A cross-section is for direct capture by many phonons alone, into one final structure, and is the coefficient over √(3kT/m), with the density-of-states mass. It leaves out capture through excited or hydrogen-like states, other vibrations, Auger capture and light, so a real one can be far larger. The carrier is taken to be in its band, though many oxides trap holes by themselves. A host's atom between the sites, with an empty site beside it, has sometimes just swung aside by about 1 Å, with its bonds whole. A small v is a vacancy.", "notes_with_values_in_HSE06_unless_they_name_another_method": ["Some of these results are doubtful; see the notes after them."], "band_gap_eV": {"HSE06": 6.6, "DD-r²SCAN": 8.05, "HISS": 7.43, "r²SCAN": 5.63}, "level_above_valence_band_eV": {"HSE06": 1.25, "DD-r²SCAN": 2.16, "HISS": 1.75, "r²SCAN": 0.69}, "distance_between_the_minima_u½Å": {"HSE06": 1.39, "DD-r²SCAN": 1.47, "HISS": 1.45, "r²SCAN": 1.29}, "longest_move_of_an_atom_Å": {"HSE06": 0.13, "DD-r²SCAN": 0.13, "HISS": 0.13, "r²SCAN": 0.11}, "part_of_each_relaxation_energy_from_ions_beyond_the_cell_eV": 0.24, "states": [{"charge": 0, "net_spin_μB": 2, "structure_in_HSE06": "One Zn lies on a 4-fold site of Si, with 1 O at 1.82 Å and 3 N at 1.92 to 2.00 Å.", "relaxation_is_a_rough_one_from_an_extended_curve_in": "r²SCAN", "relaxation_energy_eV": {"HSE06": 0.8, "DD-r²SCAN": 1.0, "HISS": 1.02, "r²SCAN": 0.53}, "phonon_energy_meV": {"HSE06": 50, "DD-r²SCAN": 54, "HISS": 55, "r²SCAN": 41}, "Huang_Rhys_factor": {"HSE06": 13.0, "DD-r²SCAN": 16.0, "HISS": 16.0, "r²SCAN": 8.7}}, {"charge": -1, "net_spin_μB": 1, "structure_in_HSE06": "One Zn lies on a 4-fold site of Si, with 1 O at 1.85 Å and 3 N at 1.94 to 1.96 Å.", "relaxation_energy_eV": {"HSE06": 0.85, "DD-r²SCAN": 1.09, "HISS": 1.11, "r²SCAN": 0.62}, "phonon_energy_meV": {"HSE06": 57, "DD-r²SCAN": 60, "HISS": 61, "r²SCAN": 48}, "Huang_Rhys_factor": {"HSE06": 13.0, "DD-r²SCAN": 16.0, "HISS": 16.0, "r²SCAN": 9.7}}], "electron_capture": {"reaction": "Zn_Si(0) + e⁻ → Zn_Si(-1)", "centre": "neutral", "energy_released_eV": {"HSE06": 5.35, "DD-r²SCAN": 5.89, "HISS": 5.68, "r²SCAN": 4.94}, "barrier_rests_on_an_extended_curve_in": "HSE06, DD-r²SCAN, HISS and r²SCAN", "barrier_on_the_curves_eV": {"HSE06": "over 2.5", "DD-r²SCAN": "over 2.5", "HISS": "over 2.5", "r²SCAN": "over 2.5"}, "Marcus's_barrier_eV": {"HSE06": "over 2.5", "DD-r²SCAN": "over 2.5", "HISS": "over 2.5", "r²SCAN": "over 2.5"}, "emitted_light_eV": {"HSE06": 4.49, "DD-r²SCAN": 4.79, "HISS": 4.57, "r²SCAN": 4.32}, "its_width_at_0_K_eV": {"DD-r²SCAN": 0.66, "HISS": 0.67, "r²SCAN": 0.5}, "absorbed_light_that_frees_the_carrier_eV": {"HSE06": 6.14, "DD-r²SCAN": 6.89, "HISS": 6.7}, "doubts_on_the_cross_section": "In HSE06 the capture releases over three times its relaxation energy, where one vibration gives far too little, and other routes usually take over.", "direct_multiphonon_cross_section_at_300_K_cm²": {"HSE06": "under 1e-24", "DD-r²SCAN": "under 1e-24", "HISS": "under 1e-24", "r²SCAN": "under 1e-24"}, "in_HSE06": {"coupling_eV_per_u½Å": 0.025, "coupling_taken_at": "Zn_Si(-1)", "Sommerfeld_factor_at_300_K": 1.0}}, "hole_capture": {"reaction": "Zn_Si(-1) + h⁺ → Zn_Si(0)", "centre": "attractive", "energy_released_eV": {"HSE06": 1.25, "DD-r²SCAN": 2.16, "HISS": 1.75, "r²SCAN": 0.69}, "barrier_rests_on_an_extended_curve_in": "HSE06, DD-r²SCAN, HISS and r²SCAN", "barrier_on_the_curves_eV": {"HSE06": 0.09, "r²SCAN": 0.02}, "Marcus's_barrier_eV": {"HSE06": 0.06, "DD-r²SCAN": 0.3, "HISS": 0.11, "r²SCAN": 0.01}, "emitted_light_eV": {"HSE06": 0.45, "DD-r²SCAN": 1.16, "HISS": 0.73}, "its_width_at_0_K_eV": {"DD-r²SCAN": 0.61}, "absorbed_light_that_frees_the_carrier_eV": {"HSE06": 2.1, "DD-r²SCAN": 3.26, "HISS": 2.86, "r²SCAN": 1.31}, "doubts_on_the_cross_section": "A value over 1.8e-14 cm² passes what s-wave scattering allows at 300 K, so it only shows that the capture is very fast.", "direct_multiphonon_cross_section_at_300_K_cm²": {"HSE06": 3.8e-14, "DD-r²SCAN": 7.4e-16, "HISS": 1.5e-14}, "its_range_among_the_hybrids_in_decades": 1.7, "in_HSE06": {"coupling_eV_per_u½Å": 0.12, "coupling_taken_at": "Zn_Si(-1)", "Sommerfeld_factor_at_300_K": 41.0, "coefficient_at_300_K_cm³_per_s": 2.9e-07, "cross_section_cm²": {"150 K": 5.9e-14, "450 K": 3.4e-14}, "its_activation_energy_near_300_K_eV": -0.01}}, "agreement_between_methods": {"the_level_lies": {"in the gap's lower half": "HSE06, DD-r²SCAN, HISS and r²SCAN"}, "the_lower_barrier_on_the_curves_is": {"the hole's": "HSE06, DD-r²SCAN, HISS and r²SCAN"}, "the_electron's_capture_is": {"inverted": "HSE06, DD-r²SCAN, HISS and r²SCAN"}, "the_hole's_capture_is": {"inverted": "HSE06, DD-r²SCAN, HISS and r²SCAN"}, "range_of_λ_among_the_hybrids_as_percent_of_its_mean": 25}, "atoms_in_HSE06": {"orbital_that_takes_the_carrier": "By Löwdin's projections at x = 0.5 and one k-point, which can make like atoms differ, it has 63% on N3 (mostly p), 8% on N1 (mostly p) and 6% on N7 (mostly p), and 3% on the half of the atoms that is furthest from the defect.", "bonds_and_near_distances_that_change_most_Å_from_0_to_-1": ["Si1–N3 1.741 → 1.656", "N3–Si2 1.732 → 1.648", "N3–Zn1 1.996 → 1.938", "Si1–N4 1.709 → 1.744", "Si1–N6 1.714 → 1.744", "Si2–N5 1.720 → 1.751"], "columns": "atom | place at x = 0, in Å from the defect's middle | move to x = 1, in Å | moments at x = 0 and 1, in μB | Bader charges likewise", "nearest_atoms": ["Zn1 | 0.00 0.00 0.00 | -0.03 -0.06 0.03 | 0.07 0.05 | 1.28 1.27", "O1 | 1.71 0.47 0.41 | -0.02 0.03 -0.03 | 0.02 0.02 | -1.54 -1.55", "N1 | -1.29 1.18 0.80 | -0.01 0.02 -0.01 | 0.06 0.01 | -2.21 -2.25", "N2 | -0.56 -0.31 -1.84 | 0.01 0.01 0.00 | 0.68 0.66 | -1.64 -1.66", "N3 | -0.53 -1.76 0.79 | 0.09 -0.05 -0.01 | 0.68 0.02 | -1.65 -2.24", "Si1 | -0.14 -1.79 2.49 | 0.01 -0.01 -0.08 | 0.04 0.00 | 3.24 3.23", "N4 | -0.54 -0.28 3.18 | 0.01 -0.01 -0.01 | 0.01 0.00 | -2.38 -2.39", "Si2 | -1.47 -2.96 -0.03 | 0.07 0.05 0.05 | 0.05 0.00 | 3.23 3.23", "N5 | -1.05 -3.04 -1.70 | -0.01 0.00 0.00 | 0.04 0.03 | -2.37 -2.37", "O2 | 1.44 -2.10 2.61 | 0.02 0.03 0.13 | 0.02 0.00 | -1.68 -1.69", "N6 | -1.04 -3.06 3.21 | 0.02 -0.01 -0.01 | 0.01 0.00 | -2.39 -2.39", "N7 | -1.05 -4.42 0.74 | -0.06 -0.04 -0.01 | 0.04 0.00 | -2.36 -2.39"]}, "curves_in_HSE06": {"columns": "x | Q in u½Å | the cell's energy in eV above its own minimum, of Zn_Si(0) | of Zn_Si(-1). Brackets mark a point that the curve leaves out, as one charge's electrons are changing their state there or before it, and a dash one that wasn't obtained.", "points": ["-2.15 | -2.98 | 2.576 | –", "-1.56 | -2.16 | 1.391 | –", "-1.01 | -1.40 | 0.596 | –", "-0.49 | -0.68 | 0.141 | (0.982)", "0.00 | 0.00 | 0.000 | (0.610)", "0.25 | 0.35 | 0.036 | 0.384", "0.50 | 0.69 | 0.144 | 0.178", "0.75 | 1.04 | 0.321 | 0.046", "1.00 | 1.39 | 0.554 | 0.000", "1.44 | 2.00 | (0.921) | 0.150", "1.87 | 2.60 | – | 0.611", "2.31 | 3.20 | – | 1.409", "2.76 | 3.83 | – | 2.608"]}, "host_crystal": {"primitive_cell_Å": ["0.0000 0.0000 4.8559", "4.4423 2.7505 0.0000", "-4.4423 2.7505 0.0000"], "supercell_matrix": [[-2, 2, 1], [-2, -2, -1], [0, -2, 1]], "nearest_image_Å": 13.5, "means_over_directions_in_r²SCAN": {"optical_permittivity": 3.21, "static_permittivity": 5.98, "mean_longitudinal_optical_phonon_meV": 130}, "masses_of_one_band_and_valley_in_HSE06": {"electron": {"density_of_states": 0.46, "harmonic_mean": 0.46}, "hole": {"density_of_states": 2.3, "harmonic_mean": 2.3}}}, "notes_on_the_results": {"notes_with_values_in_HSE06_unless_they_name_another_method": ["This Zn_Si(-1) lies 0.05 eV above the lowest that was found at that charge. The level between the two charges' lowest states is at 1.20 eV from the valence band's edge.", "In HSE06 the carrier changes its orbital on the defect between the minima. The curves keep to one orbital, so barriers beyond that change are less sure."]}, "run_times": ["HSE06 relaxation and search for lower electronic states in our DFT code, 3 runs (160 atoms): 23 to 29 s each on one H100.", "HSE06 in our DFT code: both charges' relaxations, the points of both curves, and the searches for lower electronic states (160 atoms): 187 s on one H100.", "HSE06 relaxation of the perfect supercell, and band edges in the primitive cell, in our DFT code (160 atoms): 15 s on one H200.", "HSE06 electron–phonon couplings with the band edges in our DFT code (160 atoms): 156 s on one H100.", "DD-r²SCAN in our DFT code: both charges' relaxations, the points of both curves, and the searches for lower electronic states (160 atoms): 259 s on one H100.", "DD-r²SCAN relaxation of the perfect supercell, and band edges in the primitive cell, in our DFT code (160 atoms): 26 s on one H200.", "HISS in our DFT code: both charges' relaxations, the points of both curves, and the searches for lower electronic states (160 atoms): 229 s on one H100.", "HISS relaxation of the perfect supercell, and band edges in the primitive cell, in our DFT code (160 atoms): 36 s on one H200.", "r²SCAN in our DFT code: both charges' relaxations, the points of both curves, and the searches for lower electronic states (160 atoms): 505 s on 32 vCPUs (AMD EPYC).", "r²SCAN relaxation of the perfect supercell, and band edges in the primitive cell, in our DFT code (160 atoms): 18 s on 32 vCPUs (AMD EPYC)."]}